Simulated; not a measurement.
{"formula": "Li2BaMg(PO4)2", "space_group": "P-3", "property": "relaxed structure and formation energy", "method": {"name": "r²SCAN", "program": "dft", "known_error": "On oxides and halides in our tests, it missed measured formation enthalpies by 0.07 eV per atom and volumes by 1% on average. Its competing phases and elements may have used one too. Put on one zero, their energies agreed within 0.13 meV per atom in nine of ten, but about one magnetic run in fifty ended in another state."}, "notes": ["A learned potential took the relaxation's first steps, and DFT finished it. No distortion of lower symmetry was looked for, except any that an order of spins or orbitals brings, so the crystal may be unstable against one.", "The hull is built from a list of measured and predicted phases of these elements, in the same method. Most of those were relaxed by a learned potential and then loosely by DFT, which in a few left the potential's cell as it was.", "A label such as O1 counts that element's sites, in the structure's order.", "Our list of phases has no other structure of this formula, so none was compared.", "The gap in r²SCAN is typically 20 to 30% too narrow, by our tests."], "values": {"formation_energy_eV_per_atom": -2.855, "energy_above_hull_meV_per_atom": 0, "cohesive_energy_eV_per_atom": 5.45, "band_gap_eV": 6.81, "gap_is_direct": false, "least_direct_gap_eV": 6.87, "density_g_per_cm3": 3.9, "volume_Å3_per_atom": 11.11, "magnetic_order": "none", "dimensions_of_bonding": 3, "is_polar": false, "nearest_neighbours_Å": {"P–O": 1.54, "Li–O": 1.97, "Mg–O": 2.11, "Ba–O": 2.82}, "neighbours": {"Li": "4 O (3 at 1.97 and 1 at 2.08 Å) [LiO₄ tetrahedron, angles 102 to 116°]", "Ba": "12 O (6 at 2.82 and 6 at 2.92 Å) [BaO₁₂ cuboctahedron]", "Mg": "6 O at 2.11 Å [MgO₆ octahedron]", "P": "4 O (1 at 1.54 and 3 at 1.55 Å)", "O1": "1 P at 1.54 Å, 1 Li at 2.08 Å and 3 Ba at 2.92 Å", "O2": "1 P at 1.55 Å, 1 Li at 1.97 Å, 1 Mg at 2.11 Å and 1 Ba at 2.82 Å"}, "shortest_distances_of_other_pairs_Å": {"Li–Mg": 3.37, "Li–Ba": 3.44, "Ba–Mg": 3.53}, "lowest_mixture_of_other_formulas": [{"formula": "LiMgPO4", "space_group": "Pnma", "share_of_atoms": 0.5, "formation_energy_eV_per_atom": -2.772, "structure_is_from": "the Materials Project"}, {"formula": "Ba3(PO4)2", "space_group": "R-3m", "share_of_atoms": 0.309, "formation_energy_eV_per_atom": -3.151, "structure_is_from": "the Materials Project"}, {"formula": "Li3PO4", "space_group": "Pmn2_1", "share_of_atoms": 0.191, "formation_energy_eV_per_atom": -2.588, "structure_is_from": "the Materials Project"}], "energy_above_that_mixture_meV_per_atom": 0}, "structure": {"cell": {"a": 5.04, "c": 7.069}, "sites": [["Li", "2d", "1/3", "2/3", 0.2608], ["Ba", "1a", 0, 0, 0], ["Mg", "1b", 0, 0, 0.5], ["P", "2d", "1/3", "2/3", 0.7495], ["O", "2d", "1/3", "2/3", 0.9671], ["O", "6g", 0.0615, 0.3599, 0.6795]], "relaxed_in": "r²SCAN", "before_relaxation": {"source": "a calculated one from the Materials Project", "space_group": "P-3", "cell": {"a": 5.101, "c": 7.196}, "sites": [["Li", "2d", "1/3", "2/3", 0.269], ["Ba", "1a", 0, 0, 0], ["Mg", "1b", 0, 0, 0.5], ["P", "2d", "1/3", "2/3", 0.7488], ["O", "2d", "1/3", "2/3", 0.9641], ["O", "6g", 0.0642, 0.3598, 0.6787]]}}, "notes_on_the_results": {"notes": ["Through its 4 O, Li shares edges with 3 Ba, and corners with 3 Mg and 4 P. Through its 12 O, Ba shares faces with 2 Mg, and edges with 6 Li, 6 Ba and 6 P. Through its 6 O, Mg shares faces with 2 Ba, and corners with 6 Li and 6 P. Through its 4 O, P shares edges with 3 Ba, and corners with 4 Li and 3 Mg.", "The formation energy is relative to bcc Li, bcc Ba, hcp Mg, black P (measured enthalpies usually start from red P or else from white P, which lies higher) and O₂ molecules.", "The relaxed crystal is itself among the listed phases, one from the Materials Project, and the Materials Project or the COD lists a sample in its space group.", "No moments survive from a start with parallel spins.", "The band gap is indirect, from A to Γ. The least direct gap lies at Γ."]}, "run_times": {"relaxation_and_ground_state": ["r²SCAN single point, 2 runs (14 atoms): 9 s (72 k-points, spin-polarised) and 14 s (288 k-points) on 4 vCPUs (AMD EPYC).", "r²SCAN relaxation (14 atoms, 72 k-points, 6 steps): 14 s on 4 vCPUs (AMD EPYC).", "r²SCAN single point with band energies, 2 runs (14 atoms, 72 k-points): 8 s (bands at 8 k-points) and 15 s (bands at 68 k-points) on 4 vCPUs (AMD EPYC).", "Together these used 4.0 vCPU-minutes."]}}